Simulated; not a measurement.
{"formula": "Y6PtAs2Se3", "space_group": "C2/m", "property": "plasma frequency and Fermi velocity", "method": {"name": "r²SCAN", "program": "The DFT code and BoltzTraP2 26.3.1", "known_error": "In our tests on 28 metals, its plasma frequencies missed the measured ones by 13% in the median and were mostly too high, most of all in the magnets Fe and FeSn, at 1.7 and 2.6 times the measured."}, "notes": ["BoltzTraP2 interpolated the bands from 1453 irreducible k-points. The sums over the Fermi surface are at 300 K, without spin–orbit coupling. The plasma frequency is Drude's, unscreened. All electrons are taken to have one mean free path λ, which isn't calculated. Correlations that make electrons heavier are left out."], "values": {"plasma_frequency_eV": 2.49, "rms_fermi_velocity_1e5_m_per_s": 3.48, "resistivity_times_mean_free_path_1e-16_ohm_m2": 30.4, "lowest_plasma_frequency_eV": 1.84, "highest_plasma_frequency_eV": 2.8, "resistivity_times_mean_free_path_along_best_axis_1e-16_ohm_m2": 25.8, "resistivity_times_mean_free_path_along_worst_axis_1e-16_ohm_m2": 45.1}, "structure": {"cell": {"a": 18.011, "b": 4.067, "c": 8.256, "beta": 103.71}, "sites": [["Y", "4i", 0.1634, 0, 0.0878], ["Y", "4i", 0.1695, 0, 0.5755], ["Y", "4i", 0.4984, 0, 0.7646], ["Pt", "2a", 0, 0, 0], ["As", "4i", 0.3329, 0, 0.6658], ["Se", "2c", 0, 0, 0.5], ["Se", "4i", 0.3303, 0, 0.1687]], "relaxed_in": "r²SCAN", "starting_structure": "a calculated one from the Alexandria database"}, "ground_state": {"method": "r²SCAN", "program": "dft", "energy_above_hull_meV_per_atom": 30, "magnetic_order": "none"}, "notes_on_the_results": {"notes": ["The plasma frequency is 2.80 eV along b, 2.72 at 5° from c and 1.84 at 5° from the normal to the bc plane, with a root mean square of 2.49. On their own k-mesh, these sums have 0.48 states per eV and atom at the Fermi level.", "The resistivity times λ is 25.8 × 10⁻¹⁶ Ω m² at 3° from c, 26.5 along b and 45.1 at 3° from the normal to the bc plane, with a harmonic mean of 30.4."]}, "run_times": {"this_property": ["r²SCAN single point with band energies, 7 runs (12 atoms, 160 k-points): from 12 s (bands at 85 k-points) to 74 s (bands at 1,453 k-points) on 16 vCPUs (AMD EPYC), summing to 3.4 min.", "BoltzTraP2, band interpolation and Boltzmann transport, 4 runs (12 atoms, 4 bands): from 2 s (85 irreducible k-points) to 10 s (1,453 irreducible k-points) on 4 vCPUs (AMD EPYC), summing to 18 s.", "Together these used 56 vCPU-minutes."]}}